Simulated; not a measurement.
{"formula": "Sc2MnNi9", "space_group": "P4/mmm", "property": "magnetocrystalline anisotropy and orbital moments", "method": {"name": "r²SCAN with spin–orbit coupling, in the projected form, by second variation, summed by tetrahedra", "program": "dft", "known_error": "On 20 ferromagnetic metals in our tests, given their measured structures and orders, it had the measured easy direction for 16 and the anisotropy constant within a factor of two for 10, but another order can reverse its sign. r²SCAN has no unique form for spins that can tilt. On 60 random magnets with small cells, in the DFT code but with smearing, older PAW data and coarser k-meshes, the spin–orbit part in its multicollinear form, which we trust less, differed from the projected form's by a median of 21%, and had the other sign for 6. In the projected form, second variation came within 10% of self-consistent runs for 56 of the 58 of those that had both."}, "notes": ["The anisotropy is for 0 K, and includes the dipolar energy. We haven't tested the orbital moments against measurements.", "An element's sites are numbered as they come in the structure.", "The remaining notes are on the crystal's structure and ground state.", "r²SCAN can give a metal moments that are too large, or that the real one lacks, and can choose the wrong order."], "structure": {"cell": {"a": 3.638, "c": 10.887}, "sites": [["Sc", "2g", 0, 0, 0.3298], ["Mn", "1a", 0, 0, 0], ["Ni", "1c", 0.5, 0.5, 0], ["Ni", "2e", 0, 0.5, 0.5], ["Ni", "2h", 0.5, 0.5, 0.3304], ["Ni", "4i", 0, 0.5, 0.1578]], "relaxed_in": "r²SCAN", "starting_structure": "a calculated one from the Alexandria database"}, "values": {"anisotropy_constant_MJ_per_m3": -0.27, "anisotropy_energy_meV_per_magnetic_atom": -0.04, "easy_plane_at_right_angles_to": "c", "direction_is_clear_of_the_k_point_error": true, "field_that_turns_it_out_of_the_plane_T": 1.2, "spin_magnetisation_T": 0.55, "orbital_moments_μB": {"spins along c": {"Mn": 0.013, "Ni1": 0.035, "Ni2": 0.018, "Ni3": 0.015, "Ni4": 0.034}, "spins along a": {"Mn": 0.012, "Ni1": 0.034, "Ni2": 0.017, "Ni3": 0.019, "Ni4": 0.032}}}, "ground_state": {"method": "r²SCAN", "program": "dft", "energy_above_hull_meV_per_atom": 42, "magnetic_order": "ferromagnetic"}, "notes_on_the_results": {"notes": ["Spin–orbit coupling is added to the collinear state by second variation. In r²SCAN the spin moments within atomic spheres are Sc −0.12, Mn 3.63, Ni1 0.65, Ni2 0.26, Ni3 0.28, Ni4 0.58 μB. The magnetic atoms are taken to be those of Mn, Ni1 and Ni4.", "The spins lie in the plane at right angles to c. Along c they cost 0.0400 meV per magnetic atom more, so K = −0.267 MJ/m³, to within about 0.015 from the k-points and how they are summed.", "In meV per magnetic atom, the energy along a less that along c is made of −0.0193 from spin–orbit coupling in second variation with smearing, −0.0012 from removing the smearing and −0.0195 from the dipolar fields between the atoms (without a sample's shape). Half the change in each element's spin–orbit energy is Sc +0.0009, Mn +0.0005, Ni −0.0205. That splits what two elements cause together equally between them, and would add up to the first part if second order were exact.", "Orbital moments are means over a site's atoms, projected on orthogonalised (Löwdin) atomic orbitals, in second variation, and positive where parallel to the atom's spin.", "As a magnet it has no easy axis, and so no magnetic hardness.", "The dipolar part is summed over the spin density of the run without spin–orbit coupling. It leaves out each atom's field on itself, taking an atom to be all the points that lie nearest to it.", "In its projected form, r²SCAN sees the spin density only along the direction that is being tested, so a tilt of the spins away from that direction has no exchange field.", "The finest k-mesh has 2,304 points. The directions' energies are summed on it by tetrahedra, which have no smearing but converge more slowly with the k-mesh. The density, the spin and orbital moments and the elements' shares have a Gaussian smearing of 0.1 eV. The PAW data and the cutoff, of 528 eV, are the defaults of the DFT code."]}, "run_times": {"this_property": ["r²SCAN single point (12 atoms, 288 k-points, spin-polarised): 35 s on 4 vCPUs (Intel Xeon).", "NumPy and SciPy, dipolar sum over the spin density: 8 s on 4 vCPUs (Intel Xeon).", "r²SCAN single point with force-theorem magnetic anisotropy, continued from the converged state (12 atoms, 288 k-points, 2,304-point k-mesh for the non-self-consistent bands, spin-polarised): 5.1 min on 4 vCPUs (Intel Xeon).", "Together these used 23 vCPU-minutes."]}}